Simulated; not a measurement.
{"formula": "Li6PaO6", "space_group": "R-3m", "property": "relaxed structure and formation energy", "method": {"name": "r²SCAN", "program": "dft", "known_error": "On compounds of Pa to Cm in our tests, with or without rVV10, it missed over 50 measured formation enthalpies by 0.07 to 0.08 eV per atom and 147 volumes by 2.2% on average. Its competing phases and elements may have used any of our builds. Put on one zero, their energies agreed within 0.13 meV per atom in nine of ten, but about one magnetic run in fifty ended in another state."}, "notes": ["A learned potential took the relaxation's first steps, and DFT finished it. No distortion of lower symmetry was looked for, except any that an order of spins or orbitals brings, so the crystal may be unstable against one.", "The values with spin–orbit coupling rest on a further run, with no atom moved and the spins started along c. All the others leave it out. With Pa to Cm we haven't tested the coupling's effect on the formation energy against measurement, and it can differ much between functionals and between programs.", "The hull is built from a list of measured and predicted phases of these elements, in the same method. Most of those were relaxed by a learned potential and then loosely by DFT, which in a few left the potential's cell as it was.", "In our tests the cohesive energies of Th to Cm missed by up to 1 eV per atom.", "The states at the Fermi level are averaged over about 0.1 eV.", "The formation energy is relative to bcc Li, tetragonal Pa and O₂ molecules.", "Our list of phases has no other structure of this formula, so none was compared.", "Few compounds of Pa have been made, so a missing competing phase is likelier than usual.", "Protactinium has no stable isotope, so this crystal is radioactive.", "Without a U, r²SCAN can turn an insulating oxide or halide with moments into a metal.", "r²SCAN can give a metal moments that are too large, or that the real one lacks, and can choose the wrong order."], "structure": {"cell": {"a": 8.459, "c": 7.367}, "sites": [["Li", "18f", 0.3561, 0, 0], ["Pa", "3a", 0, 0, 0], ["O", "18h", 0.1279, 0.8721, 0.1436]], "relaxed_in": "r²SCAN", "before_relaxation": {"source": "a guess, made by putting other elements into another crystal's structure, and relaxing or resizing it with learned potentials", "space_group": "R-3m", "cell": {"a": 8.481, "c": 7.441}, "sites": [["Li", "18f", 0.3564, 0, 0], ["Pa", "3a", 0, 0, 0], ["O", "18h", 0.1278, 0.8722, 0.1431]]}}, "values": {"formation_energy_eV_per_atom": -2.462, "energy_above_hull_meV_per_atom": 17, "cohesive_energy_eV_per_atom": 4.99, "band_gap_eV": 0.0, "states_at_fermi_level_per_eV_per_atom": 0.2, "unenhanced_sommerfeld_coefficient_mJ_per_K2_per_mol_of_atoms": 0.47, "density_g_per_cm3": 4.02, "volume_Å3_per_atom": 11.71, "magnetic_order": "ferromagnetic", "kind_of_order_is_decided_in_this_method": true, "net_moment_μB_per_formula_unit": 1.0, "formation_energy_with_spin_orbit_eV_per_atom": -2.486, "band_gap_with_spin_orbit_eV": 0.0, "states_at_fermi_level_with_spin_orbit_per_eV_per_atom": 0.29, "dimensions_of_bonding": 3, "is_polar": false, "nearest_neighbours_Å": {"Li–O": 1.94, "Pa–O": 2.15}, "neighbours": {"Li": "4 O (2 at 1.94 and 2 at 1.98 Å) [LiO₄, with angles of 91, 101, 102 and 133°]", "Pa": "6 O at 2.15 Å [PaO₆ octahedron, angles 82 to 98°]", "O": "4 Li (2 at 1.94 and 2 at 1.98 Å) and 1 Pa at 2.15 Å"}, "shortest_distances_of_other_pairs_Å": {"Li–Li": 2.44, "Li–Pa": 3.01}, "lowest_mixture_of_other_formulas": [{"formula": "Li7PaO6", "space_group": "P1", "share_of_atoms": 0.538, "formation_energy_eV_per_atom": -2.511, "structure_is_by_analogy": true}, {"formula": "Li3PaO4", "space_group": "I4/mmm", "share_of_atoms": 0.308, "formation_energy_eV_per_atom": -2.898, "structure_is_by_analogy": true}, {"formula": "Li2O2", "space_group": "P6_3/mmc", "share_of_atoms": 0.154, "formation_energy_eV_per_atom": -1.528, "structure_is_from": "the Materials Project"}], "energy_above_that_mixture_meV_per_atom": 17}, "notes_on_the_results": {"notes": ["Through its 4 O, Li shares edges with 3 Li and 1 Pa, and corners with 6 Li (Li–O–Li 99 to 139°) and 2 Pa. Through its 6 O, Pa shares edges with 6 Li, and corners with 12 Li.", "The relaxed crystal is itself among the listed phases, one built by analogy with a form of Li₆UO₆.", "Its Fermi level lies about 0.4 eV below a gap of about 3.5 eV, with 1 hole between them for every 13 atoms."]}, "run_times": {"relaxation_and_ground_state": ["The learned potential PET-MAD, first guess at the structure, which DFT may not use (13 atoms): 11 s on 4 vCPUs (AMD EPYC).", "r²SCAN single point, 6 runs (13 atoms): from 7 s to 15 s (both of those: 176 k-points, spin-polarised, light settings) on 4 vCPUs, summing to 63 s.", "r²SCAN single point, 4 runs (spin-polarised): from 9 s (26 atoms, 108 k-points, light settings) to 21 s (13 atoms, 9×9×9 k-mesh) on 16 vCPUs (Intel Xeon), summing to 68 s.", "r²SCAN relaxation (13 atoms, 7×7×7 k-mesh, spin-polarised, 5 steps): 10 s on 16 vCPUs (Intel Xeon).", "r²SCAN single point with band energies, 2 runs (13 atoms, 9×9×9 k-mesh, spin-polarised): 13 s (bands at 8 k-points) and 21 s (bands at 170 k-points) on 16 vCPUs (Intel Xeon).", "r²SCAN single point with density of states (13 atoms, 144 k-points, 1,152-point k-mesh for the density of states, spin-polarised): 6 s on 16 vCPUs (Intel Xeon).", "r²SCAN+SOC single point with density of states (13 atoms, 144 k-points, 1,152-point k-mesh for the density of states): 36 s on 16 vCPUs (Intel Xeon).", "Together these used 46 vCPU-minutes."]}}